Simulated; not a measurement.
{"formula": "LaRu2Ge2", "space_group": "I4/mmm", "property": "orbital make-up of the electronic states", "method": {"name": "r²SCAN, with Löwdin's projections of the states", "program": "our DFT code", "known_error": "In our tests on 61 crystals, our DFT code and VASP agreed within 0.05 eV on a centre and 1 point on a share nine times in ten, but another choice of orbitals often changes a share by 10 to 60% of itself, and typically moves a centre by 0.1 eV, or by 0.3 for an early metal's d and 0.7 for a metal's p."}, "notes": ["Our DFT code projects the states on free atoms' orbitals, made orthogonal by Löwdin's method, and our own script averages over energy, so counts and shares are approximate.", "A shell's centre is the mean energy of the middle 80% of its filled states, over all its element's atoms, and its marks are the means around their 10% and 90% points. Its count includes its share of the bonds, so a formally empty shell has one too.", "Energies are from the Fermi level, and states are counted down to −12 eV, or −17 for La 5d, Ge 4s and Ge 4p. A shell may have gaps between its marks, so its centre is a mean and needn't be a level. Weight in a distant band can pull a mark far out, and the centre too.", "Densities of states are of both spins, and are converged to about 5%, except beside narrow peaks and in dips. Those at the Fermi level are averaged over about 0.1 eV, so beside a steep edge they take in its tail.", "The rest of the states lies in shells that aren't named, such as most elements' outer s, or in no orbital, as between the atoms. Most metals' empty p shells aren't projected on, so their neighbours' counts and shares take in part of that weight.", "The d shell of La is wide enough to take in part of the neighbours' states, so its weight in the filled states and at the Fermi level can be too high.", "The f shell of La is empty in the free atom, so its count is mixed in from other states, and its weight in the filled states and at the Fermi level depends much on the projection."], "structure": {"cell": {"a": 4.309, "c": 10.134}, "sites": [["La", "2a", 0, 0, 0], ["Ru", "4d", 0, 0.5, 0.25], ["Ge", "4e", 0, 0, 0.3625]], "relaxed_in": "r²SCAN", "starting_structure": "a calculated one from the Materials Project"}, "values": {"filled_shells": {"La 5d": {"electrons_per_atom": 2.0, "centre_eV": -2.67, "lower_mark_eV": -7.7, "upper_mark_eV": -0.4}, "La 4f": {"electrons_per_atom": 0.2, "centre_eV": -1.84, "lower_mark_eV": -4.8, "upper_mark_eV": -0.3}, "Ru 4d": {"electrons_per_atom": 7.5, "centre_eV": -2.21, "lower_mark_eV": -4.6, "upper_mark_eV": -0.7}, "Ge 4s": {"electrons_per_atom": 1.3, "centre_eV": -9.14, "lower_mark_eV": -10.1, "upper_mark_eV": -5.7}, "Ge 4p": {"electrons_per_atom": 2.7, "centre_eV": -3.32, "lower_mark_eV": -5.4, "upper_mark_eV": -1.2}}, "states_at_the_fermi_level_per_eV_per_atom": 0.38, "mean_states_per_eV_per_atom_in_ranges_from_the_fermi_level": {"−1.5 to 0 eV": 0.94, "−0.3 to 0 eV": 0.47, "0 to 0.3 eV": 0.39, "0 to 1.5 eV": 0.46}, "shares_at_the_fermi_level_percent": {"Ru 4d": 45, "La 5d": 24, "Ge 4p": 17, "La 4f": 3, "Ge 4s": 3, "the rest": 7}, "states_at_the_fermi_level_per_eV_per_atom_of_its_element": {"La 5d": 0.46, "La 4f": 0.061, "Ru 4d": 0.43, "Ge 4s": 0.029, "Ge 4p": 0.16}}, "ground_state": {"method": "r²SCAN", "program": "our DFT code", "energy_above_hull_meV_per_atom": 0, "magnetic_order": "none"}, "notes_on_the_results": {"notes": ["Within 1.5 eV of the Fermi level the density of states, per eV and atom and averaged over about 0.1 eV, is highest (1.46) at −1.45 eV. It stays above half of that from −2.18 to −0.63 eV. Within 1.5 eV of the Fermi level it is lowest (0.34) at +0.85 eV."]}, "run_times": {"this_property": ["Our DFT code, r²SCAN single point with density of states (5 atoms, 9×9×9 k-mesh, 17×17×17 k-mesh for the density of states): 23 s on 4 vCPUs (AMD EPYC)."]}}